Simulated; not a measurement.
{"formula": "Ba3Au4Bi2", "space_group": "C2/m", "property": "optical response and colour of a metal", "method": {"name": "r²SCAN+rVV10", "program": "dft", "known_error": "In our tests on 21 metals, its reflectance near 633 nm missed the measured one by 4 percentage points in the median, but by 19 to 28 in copper, TiN and AuAl₂, and in an earlier test by 38 in VN."}, "notes": ["The spectrum is that of independent particles, without local fields or spin–orbit coupling. The free electrons' damping isn't calculated, but taken as 0.1 eV. The transitions between bands are smeared by 0.1 eV, and their lifetimes, which would smooth peaks and dips, are left out.", "A reflectance is a flat surface's at normal incidence, and the colour is that of its mirror reflection in daylight. They and ε are means over polarisations. The film is free-standing and has that mean ε, and the sunlight is AM1.5G. The sphere is far smaller than the wavelength, and a value for a range is a mean over photon energy.", "r²SCAN+rVV10 puts the filled d bands of Au too high, so any transitions from them begin too low, in a true metal by some tenths of an eV.", "The lowest plasmon is taken as the first energy at which ε₁ rises through zero with an ε₂ under 2, or under 5 if that zero is sharp. The strongest peak of energy loss can lie far higher. Over 8 eV ε₁ often grazes zero, so the plasmon can be many eV wide, and another zero could have counted. Its energy hasn't been tested against measurement."], "values": {"unscreened_plasma_energy_of_free_electrons_eV": 2.85, "least_unscreened_plasma_energy_over_polarisations_eV": 0.68, "polarisation_of_plasmon_and_onset": "in the direction in which the crystal conducts best", "lowest_plasmon_eV": 9.97, "interband_onset_eV": null, "reflectance_percent": {"450 nm": 40, "550 nm": 51, "633 nm": 47, "650 nm": 46}, "permittivity_at_633_nm": {"ε1": 8.2, "ε2": 16}, "interband_ε2": {"0.5 eV": 22, "0.75 eV": 14, "1 eV": 10, "1.25 eV": 9.6, "1.5 eV": 11, "2 eV": 16, "3 eV": 7.3, "5 eV": 6.7}, "colour_CIELAB": {"L*": 76, "a*": -7, "b*": 10, "C*": 12}, "sunlight_absorbed_by_an_opaque_piece_percent": 55, "daylight_through_a_10_nm_film_percent": 27, "width_of_hyperbolic_range_eV": 0.26, "absorption_of_a_small_sphere_in_water_um2_per_um3": {"400 to 700 nm": 20, "700 to 1350 nm": 5.6}, "mean_interband_ε2_from_800_to_2500_nm": 12}, "structure": {"cell": {"a": 12.393, "b": 4.828, "c": 9.655, "beta": 106.21}, "sites": [["Ba", "2a", 0, 0, 0], ["Ba", "4i", 0.3372, 0, 0.3286], ["Au", "4i", 0.0539, 0, 0.3948], ["Au", "4i", 0.275, 0, 0.9486], ["Bi", "4i", 0.387, 0, 0.7199]], "relaxed_in": "r²SCAN+rVV10", "starting_structure": "a calculated one from the Alexandria database"}, "ground_state": {"method": "r²SCAN+rVV10", "program": "dft", "energy_above_hull_meV_per_atom": 44, "magnetic_order": "none"}, "notes_on_the_results": {"notes": ["The free electrons' plasma energy is 2.85 eV (3.8 along b, 3.1 at 27° from c and 0.7 at 43° from a). The plasmon is given for light polarised in the direction in which the crystal conducts best. That polarisation's ε₁ first rises through zero at 0.95 eV, but with an ε₂ of 13 that is too damped to count as a plasmon. The lowest zero that is sharp, or has little loss, is the plasmon at 9.97 eV.", "Up to 8 eV, the mean ε₂ of the transitions between bands has a local peak of 18 at 2.2 eV. For light polarised in the direction in which the crystal conducts best, the ε₂ of the transitions between bands is already over 1 at 0.3 eV, the lowest energy that is looked at, so no onset is given. A clear window, in which it stays under 1 just above the plasmon, is looked for only where the plasmon lies under 5 eV.", "At 633 nm, depending on the polarisation, the reflectance runs from 44 to 50%, a contrast of 6 points.", "The absorption of a small sphere of it in water has no strong, clear peak between 0.5 and 5 eV, but rises to 65 μm² per μm³ by 5 eV. The sphere's plasmon needs ε₁ near −3.5 and a small ε₂.", "From 0.3 eV, the lowest energy that is looked at, to 0.56 eV the crystal is hyperbolic: ε₁ is negative for one polarisation and positive for another, and in both larger in size than ε₂. The loss matters least at 0.30 eV, where ε is −116 + 66i along b and 8.0 + 2.0i at 42° from a. Its upper end is set by the negative ε₁, and just beyond it ε is −23 + 24i along b."]}, "run_times": {"this_property": ["r²SCAN+rVV10 single point with independent-particle optics (9 atoms, 240 k-points, 159 bands, k·p interpolation between the k-points): 63 s on 16 vCPUs (AMD EPYC)."]}}